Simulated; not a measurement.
{"material": "anatase TiO₂ with 2 Sc for Ti and 1 W for Ti in 8 formula units, in the lowest arrangement found, stress-free", "wanted": "its permittivity, soft modes and gap, as a capacitor's dielectric", "series": ["anatase TiO₂ with 2 Sc for Ti in 8 formula units, made neutral, in the lowest arrangement found, stress-free: what makes it neutral changes", "anatase TiO₂ with 2 M for Ti and 1 W for Ti in 8 formula units, in the lowest arrangement found, stress-free: M changes", "anatase TiO₂ with 2 Sc for Ti and 1 M for Ti in 8 formula units, in the lowest arrangement found, stress-free: M changes", "anatase TiO₂ with n times 2 Sc for Ti and 1 W for Ti, in the lowest arrangement found, stress-free: the share changes"], "method": "Plane-wave PAW DFT in VASP 6.6.1 (a patched build, r10), at 0 K and without spin, in a neutral periodic cell, Ti₅Sc₂WO₁₆. It has a cutoff of 600 eV, mostly the GW potentials, a correction for Pulay stress, and 8 k-points, moved a quarter of a step off Γ. The learned potential PET-MAD relaxed all 6 distinct arrangements of the added and missing atoms. It then searched for distortions from 190 shaken starts, and PBEsol relaxed its lowest 4 minima and went on from the lowest. The arrangements had two searches, of which the second and longer favoured symmetric ones, and replaced the first only if PBEsol put it 3 meV per formula unit lower. As the cell repeats, its added Sc and W atoms form endless sheets of sites under 4 Å apart. Each functional relaxed the atoms and the lattice itself, and went on downhill wherever a vibration at Γ was unstable, alone or with a strain, whose stiffness was taken from the learned potential. So only distortions with this cell's period were tried. Force constants are by central differences: along all 69 directions in PBEsol, and along the soft and polar ones (17 in r²SCAN+rVV10 and 17 in the LDA) in the others, with PBEsol's between the rest. Optical permittivities and Born charges are by perturbation theory, which VASP doesn't have for meta-GGAs. So each permittivity that is labelled r²SCAN+rVV10 has that functional's structure and forces, but PBEsol's optical part and Born charges on that structure. For fields of 1 MV/cm, the atoms are relaxed at fixed strain under the field's forces on their zero-field Born charges, with the symmetry that the field leaves. Gaps are on a finer mesh through Γ. A hybrid's is for the r²SCAN+rVV10 structure, as PBEsol's gap there plus the hybrid's change from it on a coarse mesh. The dielectric-dependent hybrid is PBE0 with its share of exact exchange set to 1 over PBEsol's mean optical permittivity there.", "definitions": "Permittivities are relative and at fixed strain, for one domain with classical ions at 0 K, and have no part from moving walls, hopping defects or carriers. a, b and c are the conventional axes of the ideal anatase structure, as this cell deforms them. Where it shears them, values along a, b and c are along the three perpendicular directions that lie nearest to them. A mean is a third of the trace. A numerical range is for every force constant being 0.1 eV/Å² stiffer or softer, and a permittivity is given as over a value where a direction that carries a dipole is too flat to resolve. The permittivity between two fields is the change in electric displacement over the change in field, each applied to the relaxed cell. An axis's soft mode is the lowest transverse vibration that gives at least a tenth of the ions' permittivity along it, or else the one that gives most. Where several give about a tenth, a slight change in the forces can change which that is. A negative frequency is an imaginary one. A polar distortion is one that allows a polarisation which the ions on their ideal sites wouldn't, and may be only a dopant's off-centring. Shifts are from the nearest ideal sites, less the anions' mean shift. Their polarisation has no part from the electrons, and includes that of the atoms that move around a dopant or vacancy, which isn't ferroelectricity. Space groups hold within 0.012 Å, and coordinations are Hoppe's effective ones. A cell's framework is the bonds of the cations on Ti's sites, up to 1.3 times each one's mean length. The cell counts as its phase while it keeps most of the ideal framework's bonds, gains few others, and keeps roughly its shape, so it may be tilted, distorted, or rebuilt around a dopant.", "known_errors": ["Against measurements, where the first method is judged by marks that were set beforehand. In these checks alone, a cell with any polar distortion counts as having a 1/ε of 0, since none of the measured crystals is ferroelectric.", "1/ε of rutile, anatase, SnO₂ and GeO₂ at room temperature, in r²SCAN+rVV10, PBEsol and the LDA: 7 values are off by a mean 27%, 31% and 21%, or with signs −23%, −31% and −19% (mark 20%). That misses.", "1/ε of rutile, titanates and BaZrO₃ under 50 K, in r²SCAN+rVV10, PBEsol and the LDA: 6 values are off by a mean 32%, 49% and 31%, or with signs −27%, −49% and −2.7% (mark 20%). That misses.", "1/ε between undoped oxides or their axes, in r²SCAN+rVV10, PBEsol and the LDA: 20 changes are off by 23%, 24% and 26% of their mean size (mark 50%); the sign is right in 20, 20 and 20 of 20 (mark 80%). That passes. Scored again afterwards, with each polar cell's own permittivity: 20 changes are off by 24%, 26% and 26% of their mean size; the sign is right in 20, 19 and 20 of 20.", "1/ε with doping or alloying, in rutile, perovskites and MgO, where Al in rutile has only a sign, in r²SCAN+rVV10, PBEsol and the LDA: 7 changes are off by 132%, 122% and 136% of their mean size (mark 50%); the sign is right in 8, 5 and 7 of 10 (mark 80%). That misses. Scored again afterwards, with each polar cell's own permittivity: 7 changes are off by 62%, 72% and 63% of their mean size; the sign is right in 8, 6 and 7 of 10.", "SrTiO₃'s permittivity between ±1 MV/cm at room temperature, from a fit that is probably extrapolated, and which of two directions in rutile a field lowers more, in r²SCAN+rVV10, PBEsol and the LDA: 1 value is off by 39%, 54% and 17%, or with signs 39%, 54% and 17% (mark 30%); the sign is right in 1, 1 and 1 of 1 (mark 100%). That misses.", "Undoped oxides' soft modes at room temperature, in r²SCAN+rVV10, PBEsol and the LDA: 11 values are off by a mean 17%, 27% and 15%, or with signs −14%, −27% and −9% (mark 15%). That misses.", "Undoped oxides' lattice constants at room temperature, in r²SCAN+rVV10, PBEsol and the LDA: 12 values are off by a mean 0.2%, 0.3% and 1.2%, or with signs −0.2%, −0.3% and −1.2% (mark 0.5%). That passes.", "Undoped oxides' optical permittivity, which for the first method is PBEsol's on its structure, in r²SCAN+rVV10, PBEsol and the LDA: 7 values are off by a mean 15%, 16% and 15%, or with signs 15%, 16% and 15% (mark 10%). That misses.", "Undoped oxides' gaps, mostly optical ones, in HSE06, the dielectric-dependent hybrid, r²SCAN+rVV10, PBEsol and the LDA: 18 values are off by a mean 8%, 6%, 29%, 42% and 40%, or with signs −2.6%, 3.0%, −29%, −42% and −40% (mark 10%); 11 changes are off by 38%, 20%, 38%, 48% and 43% of their mean size (mark 50%); the sign is right in 10, 11, 10, 9 and 10 of 11 (mark 80%). That passes.", "A ferroelectric cell's permittivity is that of one frozen domain. So a dopant or strain that makes it more polar can lower it here, and yet raise it at room temperature, by bringing the Curie point nearer. No such permittivity has a check against measurements.", "A finer k-mesh moved a soft mode's force constant by up to 0.1 eV/Å² in rutile, anatase and SrTiO₃, which is about 3% of a permittivity of 100, and 30% of one of 1,000. Equivalent axes can differ by as much. Four cases were repeated whole on finer meshes, which moved their gaps by under 1%.", "In the first 63 repeats in Quantum ESPRESSO, with other potentials, PBEsol's 1/ε differed by a median 3%. Soft crystals differed more: KTaO₃'s permittivity was about 330 here and 2,500 there, and BaO's 109 and 75.", "A doped cell is one arrangement, and not an average over them. So the arrangement, and the cell's shape, can decide the sign of a change, and of a trend with the share.", "The learned potential slightly favours polar forms. Of the first 135 cells that were searched again from another seed, two ended lower, by 1 and 4 meV per formula unit. "], "doubts": ["Some of these results are doubtful; see the notes after them."], "mean_static_permittivity": {"PBEsol": 74.4, "LDA": 52.5}, "principal_static_permittivities": {"PBEsol": [21.9, 85.0, 116], "LDA": [20.4, 55.6, 81.5]}, "optical_permittivity_along_a_b_c": {"PBEsol": [5.92, 6.06, 5.54], "LDA": [5.98, 6.13, 5.57]}, "along b (the most polarisable axis in PBEsol)": {"static_permittivity's_numerical_range": {"PBEsol": [101, 141], "LDA": [74.9, 92.8]}, "permittivity_between_fields_of_±1_MV_per_cm": {"PBEsol": 86.0, "LDA": 64.4}, "polarisation_gained_in_each_field_uC_per_cm2": {"PBEsol": [9.64, 5.41], "LDA": [5.61, 5.61]}, "energy_stored_in_each_field_J_per_cm3": {"PBEsol": [2.6, 2.38], "LDA": [2.51, 2.51]}}, "soft_mode_along_a_b_c_per_cm": {"PBEsol": [50, 44, 305], "LDA": [55, 48, 315]}, "its_share_of_the_ions'_permittivity": {"PBEsol": [0.37, 0.47, 0.15], "LDA": [0.21, 0.32, 0.11]}, "the_cell's_lowest_and_highest_optical_vibration_per_cm": {"PBEsol": [44, 895]}, "gap_eV": {"PBEsol": 2.16, "LDA": 2.13, "HSE06": 3.68, "dielectric-dependent hybrid": 3.69}, "dielectric-dependent_hybrid's_share_of_exact_exchange": 0.171, "space_group": {"r²SCAN+rVV10": "Cm, whose arrangement is itself polar", "PBEsol": "P1, with a polar distortion", "LDA": "Cm, whose arrangement is itself polar"}, "a_b_c_A": {"PBEsol": [3.826, 3.819, 9.796], "LDA": [3.798, 3.789, 9.704]}, "angles_deg": {"PBEsol": [89.9, 90.2, 90.0], "LDA": [90.0, 90.2, 90.0]}, "volume_per_formula_unit_A3": {"PBEsol": 35.79, "LDA": 34.91}, "mean_polar_shift_of_Ti_along_a_b_c_A": {"PBEsol": [0.026, -0.01, -0.018], "LDA": [0.023, 0.0, -0.019]}, "polarisation_of_the_ions'_shifts_by_formal_charges_uC_per_cm2": {"PBEsol": 3.3, "LDA": 2.8}, "changes": {"from": "anatase TiO₂, stress-free", "1000 over the mean static permittivity": {"PBEsol": -5.9, "LDA": -3.4, "methods_agree_on_the_sign": "yes"}, "the permittivity between fields of ±1 MV/cm along the most polarisable axis": {"PBEsol": 23.4, "LDA": 11.3, "methods_agree_on_the_sign": "yes"}, "the gap, in eV": {"PBEsol": 0.02, "LDA": 0.02, "HSE06": -0.01, "dielectric-dependent hybrid": 0.19, "methods_agree_on_the_sign": "too close to tell"}}, "notes_on_the_results": {"doubts": ["In r²SCAN+rVV10 a vibration that carries a dipole is so soft that the static permittivity along b (the most polarisable axis in PBEsol) is uncertain by more than 20%.", "The functionals differ more than twofold on the static permittivity along b (the most polarisable axis in PBEsol).", "The cell has a polar distortion in PBEsol but not in r²SCAN+rVV10 and the LDA, so their static permittivities may lie on opposite sides of a polar instability.", "In PBEsol a field of 1 MV/cm seems to switch the cell to another polarisation or form, which may even lie slightly lower, so the permittivity between the fields includes that jump, and may not be reversible.", "In r²SCAN+rVV10, PBEsol and the LDA the cell is polar, so its permittivity may be a frozen ferroelectric's, and far from that at room temperature."]}, "run_times": ["a search with the learned potential PET-MAD (24 atoms): 110 s on 16 vCPUs (AMD EPYC).", "a search with the learned potential PET-MAD (24 atoms): 148 s on 32 vCPUs (AMD EPYC).", "PBEsol relaxation in VASP, 5 runs (24 atoms): 210 to 321 s each on 16 vCPUs (AMD EPYC, Intel Xeon).", "PBEsol forces on displaced atoms in VASP, 6 runs (24 atoms): 738 to 1,870 s each on 16 vCPUs (AMD EPYC, Intel Xeon).", "r²SCAN+rVV10 relaxation in VASP (24 atoms): 1,704 s on 16 vCPUs (AMD EPYC).", "PBEsol permittivity and Born charges by perturbation theory in VASP, 2 runs (24 atoms): 442 to 713 s each on 16 vCPUs (AMD EPYC).", "r²SCAN+rVV10 forces on displaced atoms in VASP, 2 runs (24 atoms): 1,204 to 2,037 s each on 16 vCPUs (AMD EPYC).", "r²SCAN+rVV10 relaxation under constant forces in VASP, 2 runs (24 atoms): 368 to 1,290 s each on 16 vCPUs (AMD EPYC).", "r²SCAN+rVV10 levels on a fine mesh in VASP (24 atoms): 730 s on 16 vCPUs (AMD EPYC).", "PBEsol relaxation under constant forces in VASP, 2 runs (24 atoms): 340 to 382 s each on 16 vCPUs (AMD EPYC, Intel Xeon).", "PBEsol levels on a fine mesh in VASP, 2 runs (24 atoms): 294 to 391 s each on 16 vCPUs (AMD EPYC, Intel Xeon).", "LDA relaxation in VASP (24 atoms): 328 s on 16 vCPUs (Intel Xeon).", "LDA forces on displaced atoms in VASP (24 atoms): 890 s on 16 vCPUs (AMD EPYC).", "LDA permittivity and Born charges by perturbation theory in VASP (24 atoms): 512 s on 16 vCPUs (AMD EPYC).", "LDA relaxation under constant forces in VASP (24 atoms): 322 s on 16 vCPUs (Intel Xeon).", "LDA levels on a fine mesh in VASP (24 atoms): 554 s on 16 vCPUs (AMD EPYC).", "HSE06 single point in VASP (24 atoms): 656 s on 32 vCPUs (Intel Xeon).", "dielectric-dependent hybrid single point in VASP (24 atoms): 535 s on 32 vCPUs (AMD EPYC).", "r²SCAN+rVV10 permittivity and Born charges in finite fields in VASP (24 atoms): 1,658 s on 32 vCPUs (AMD EPYC)."]}